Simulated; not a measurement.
{"series": "Capture at the levels of P_Si–C_i in 4H-SiC", "what_changes": "the charge", "about": "These values are gathered from the members' own records, and the series may have further members that aren't given here. A pair of members is compared in the methods that have both. The methods disagree on it if two put it in opposite orders, each by more than any stated margin, and it's otherwise too close to tell if one is within that margin. Signs are counted likewise. A percentage is null where the mean size is within the margin. Agreement between methods doesn't show that they're right.", "quantities": [{"quantity": "the level above the valence band, in eV", "methods_and_checks": ["DFT, in supercells of 120 to 224 sites, with the screened hybrid HSE06, r²SCAN with 1/ε∞ of exact exchange (DD-r²SCAN), the middle-range hybrid HISS and plain r²SCAN. Each has its own band edges and its own curves, along the line between the two charges' minima. A small v is a vacancy. HSE06's levels passed their lab check, missing 55 measured ones, mostly in Si, Ge and GaN, by 0.13 eV on average (10% of the gap), while HISS's and r²SCAN's failed it. HSE06's differences within a host missed by 0.14 eV, nearly their own mean size, its only three in oxides were about 0.4 eV too shallow, and no gate oxide or silicon nitride was checked."], "members": [{"member": "(+3/+2)", "note": "It lies on the quasi-cubic site of Si. Its own record has further notes. It's outside the gap in r²SCAN."}, {"member": "(+2/+1)", "note": "It lies on the hexagonal site of Si. Its own record has further notes.", "HSE06": 0.74, "DD-r²SCAN": 0.77, "HISS": 0.88, "r²SCAN": 0.36}, {"member": "(0/-1)", "note": "It lies on the hexagonal site of Si.", "HSE06": 2.08, "DD-r²SCAN": 2.25, "HISS": 2.44, "r²SCAN": 1.7}]}, {"quantity": "the mean of the two charges' relaxation energies, in eV", "methods_and_checks": ["DFT, in supercells of 120 to 224 sites, with the screened hybrid HSE06, r²SCAN with 1/ε∞ of exact exchange (DD-r²SCAN), the middle-range hybrid HISS and plain r²SCAN. Each has its own band edges and its own curves, along the line between the two charges' minima. A small v is a vacancy. These missed their lab check: 20 in HSE06, mostly in GaN, were too large by 0.17 eV on average (53% of their mean), as an offset and not a factor, though changes within a host were good to 28%."], "members": [{"member": "(+3/+2)", "note": "It lies on the quasi-cubic site of Si. Its own record has further notes."}, {"member": "(+2/+1)", "note": "It lies on the hexagonal site of Si. Its own record has further notes.", "HSE06": 0.49, "DD-r²SCAN": 0.48, "HISS": 0.54, "r²SCAN": 0.41}, {"member": "(0/-1)", "note": "It lies on the hexagonal site of Si.", "HISS": 0.49}]}, {"quantity": "the classical barrier to capturing an electron, in eV, where the level is in the gap and the curves give one under 2.5", "methods_and_checks": ["DFT, in supercells of 120 to 224 sites, with the screened hybrid HSE06, r²SCAN with 1/ε∞ of exact exchange (DD-r²SCAN), the middle-range hybrid HISS and plain r²SCAN. Each has its own band edges and its own curves, along the line between the two charges' minima. A small v is a vacancy. These missed their lab check: half of 16 in HSE06 were 0.12 to 2.3 eV where the measured activation energy is under 0.09, so a high one doesn't show that the real capture is slow."], "members": [{"member": "(+3/+2)", "note": "It lies on the quasi-cubic site of Si. Its own record has further notes. HSE06's is over 2.5."}, {"member": "(+2/+1)", "note": "It lies on the hexagonal site of Si. Its own record has further notes. HSE06's, DD-r²SCAN's, HISS's and r²SCAN's rest on an extended curve."}, {"member": "(0/-1)", "note": "It lies on the hexagonal site of Si."}]}, {"quantity": "the classical barrier to capturing a hole, in eV, where the level is in the gap and the curves give one under 2.5", "methods_and_checks": ["DFT, in supercells of 120 to 224 sites, with the screened hybrid HSE06, r²SCAN with 1/ε∞ of exact exchange (DD-r²SCAN), the middle-range hybrid HISS and plain r²SCAN. Each has its own band edges and its own curves, along the line between the two charges' minima. A small v is a vacancy. These missed their lab check: half of 16 in HSE06 were 0.12 to 2.3 eV where the measured activation energy is under 0.09, so a high one doesn't show that the real capture is slow."], "members": [{"member": "(+3/+2)", "note": "It lies on the quasi-cubic site of Si. Its own record has further notes."}, {"member": "(+2/+1)", "note": "It lies on the hexagonal site of Si. Its own record has further notes.", "HSE06": 0.08, "r²SCAN": 0.0}, {"member": "(0/-1)", "note": "It lies on the hexagonal site of Si. HSE06's, DD-r²SCAN's, HISS's and r²SCAN's rest on an extended curve."}]}]}